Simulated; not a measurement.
{"formula": "K2Au", "space_group": "I4/mcm", "property": "plasma frequency and Fermi velocity", "method": {"name": "r²SCAN", "program": "The DFT code and BoltzTraP2 26.3.1", "known_error": "In our tests on 28 metals, its plasma frequencies missed the measured ones by 13% in the median and were mostly too high, most of all in the magnets Fe and FeSn, at 1.7 and 2.6 times the measured."}, "notes": ["BoltzTraP2 interpolated the bands from 550 irreducible k-points. The sums over the Fermi surface are at 300 K, without spin–orbit coupling. The plasma frequency is Drude's, unscreened. All electrons are taken to have one mean free path λ, which isn't calculated. Correlations that make electrons heavier are left out."], "values": {"plasma_frequency_eV": 2.62, "rms_fermi_velocity_1e5_m_per_s": 5.06, "resistivity_times_mean_free_path_1e-16_ohm_m2": 36.9, "lowest_plasma_frequency_eV": 2.28, "highest_plasma_frequency_eV": 3.18, "resistivity_times_mean_free_path_along_best_axis_1e-16_ohm_m2": 26.4, "resistivity_times_mean_free_path_along_worst_axis_1e-16_ohm_m2": 46.0}, "structure": {"cell": {"a": 8.062, "c": 7.469}, "sites": [["K", "8h", 0.2006, 0.7006, 0], ["Au", "4a", 0, 0, 0.25]], "relaxed_in": "r²SCAN", "starting_structure": "a calculated one from the Alexandria database"}, "ground_state": {"method": "r²SCAN", "program": "dft", "energy_above_hull_meV_per_atom": 37, "magnetic_order": "none"}, "notes_on_the_results": {"notes": ["The plasma frequency is 2.28 eV in the ab plane and 3.18 along c, with a root mean square of 2.62. On their own k-mesh, these sums have 0.41 states per eV and atom at the Fermi level.", "The resistivity times λ is 46.0 × 10⁻¹⁶ Ω m² in the ab plane and 26.4 along c, with a harmonic mean of 36.9.", "The remaining notes are on the crystal's structure and ground state.", "Another structure of this formula, one from Alexandria in space group C2/m, lies 23 meV per atom below the crystal."]}, "run_times": {"this_property": ["r²SCAN single point with band energies, 2 runs (6 atoms, 192 k-points): 7 s (bands at 40 k-points) and 9 s (bands at 94 k-points) on 4 vCPUs (AMD EPYC).", "r²SCAN single point with band energies, 5 runs (6 atoms, 192 k-points): from 5 s (bands at 212 k-points) to 8 s (bands at 320 k-points) on 16 vCPUs (AMD EPYC), summing to 37 s.", "BoltzTraP2, band interpolation and Boltzmann transport, 4 runs (6 atoms, 3 bands): from 3 s (94 irreducible k-points) to 5 s (550 irreducible k-points) on 4 vCPUs (AMD EPYC), summing to 17 s.", "Together these used 12 vCPU-minutes."]}}